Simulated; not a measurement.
{"formula": "In2TeSe4", "space_group": "I4/m", "property": "point defect", "of": {"defect": "In on Se's site"}, "method": {"name": "HSE06 supercell at one k-point, with the atoms held where r²SCAN+rVV10 left them after a search in PBEsol, and corrected for its size", "program": "VASP 6.6.1, with our DFT code for the band gap and the permittivities, and pydefect 0.10.1 for the correction", "known_error": "This sort of defect wasn't checked systematically, but donors' levels deeper than 0.1 eV were 0.3 eV from measured ones on average, and anion vacancies' 0.5 eV."}, "notes": ["Charges from +3 to −3 were calculated, in a supercell of 56 atoms whose images lie 12.8 Å apart. There, at one mean-value k-point, away from Γ, VASP relaxed 23 defect structures with PBEsol, and then, with r²SCAN+rVV10, the best at each charge that the defect held. A relaxation stops, often at its first step in the second functional, once it is predicted to gain under 4 meV more in the first or 8 meV in the second, and that gain is counted. One that runs out of steps may have up to 50 meV left. The size correction (after Kumagai and Oba) uses a static permittivity of 10 to 23 by axis.", "The remaining notes are on the crystal's structure and ground state.", "The gap in r²SCAN+rVV10 is typically 20 to 30% too narrow, by our tests."], "caution": "Some of these results are doubtful; see the notes after them.", "values": {"host_band_gap_eV": 2.05, "stable_charges": null, "transition_levels": [{"charges": "+3/+2", "above_valence_band_eV": 0.72, "below_conduction_band_eV": 1.33}, {"charges": "+2/+1", "above_valence_band_eV": 0.75, "below_conduction_band_eV": 1.3}, {"charges": "+1/0", "above_valence_band_eV": 1.34, "below_conduction_band_eV": 0.71}, {"charges": "0/-2", "above_valence_band_eV": null, "below_conduction_band_eV": null}]}, "structure": {"cell": {"a": 7.566, "c": 6.965}, "sites": [["In", "4d", 0, 0.5, 0.25], ["Te", "2a", 0, 0, 0], ["Se", "8h", 0.1891, 0.3236, 0]], "relaxed_in": "r²SCAN+rVV10", "starting_structure": "a calculated one from the Alexandria database"}, "ground_state": {"method": "r²SCAN+rVV10", "program": "our DFT code", "energy_above_hull_meV_per_atom": 0, "magnetic_order": "none"}, "notes_on_the_results": {"notes": ["VASP then ran HSE06 on eight of the defect's structures and on the perfect cell, with the atoms held. Those are the states that were stable in r²SCAN or might become so, and the hybrid hasn't tested any other charge. The valence-band top is the perfect cell's highest level, moved by r²SCAN's step from its k-point to the true top, and the gap of 2.1 eV is HSE06's by our DFT code. These values leave out spin–orbit coupling, which hardly changes the ground state's gap.", "The study in r²SCAN has these doubts. At a charge of 0 the electron is loosely trapped. In our tests such ones came out up to 1.1 eV deeper than in HSE06, so that charge's energy and levels aren't settled. The closed shell at a charge of −1 came out unstable beside a stable open one, from whose structure it wasn't started. So a lower form or spin of it may have been missed, and its energy and levels aren't settled. Whether a charge more negative than 0 is stable isn't known, since that turns on an energy that this method can't give. The hybrid ran only on its structures, so a level beside a charge of −1 isn't settled here either.", "As the Fermi level rises through the gap, the defect's charge seems to go from +3 to +2, then +1, then 0, then −2. (+3/+2) lies 0.72 eV above the valence-band top and 1.33 eV below the conduction-band bottom. (+2/+1) lies 0.75 eV above the valence-band top and 1.30 eV below the conduction-band bottom. (+1/0) lies 1.34 eV above the valence-band top and 0.71 eV below the conduction-band bottom. (0/−2) isn't settled, and came out 1.72 eV above the valence-band top and 0.34 eV below the conduction-band bottom. It takes more than one electron at once (negative U), and there the charge −1 lies 0.18 eV higher.", "Counting from the valence-band top, the study from r²SCAN+rVV10's energies, in the same gap, has (+3/+2) at 0.64 eV; (+2/+1) at 0.72 eV; (+1/0) at 1.30 eV; (0/−2) unsettled at 1.60 eV. That study's energy at a charge of 0 isn't plain r²SCAN's, whose self-interaction tends to spread a carrier. The trapped electron's energy is taken from its orbital, as calculated in the same structure without that carrier. Not all of that study's levels are settled.", "At a charge of −2, with one unpaired electron and 83% of the atoms' spin on one Te and one Se, it has 1 Se at 2.67 Å, 2 In at 2.75 Å and 1 Te at 2.79 Å, where Se had 2 In at 2.62 Å and 1 Te at 2.84 Å, and one Se atom has moved 1.0 Å towards the defect's site. At a charge of 0, with one unpaired electron and 76% of the atoms' spin on one Te and one Se, it has 3 Se at 2.93 to 3.18 Å, 1 Te at 3.37 Å and 1 In at 3.54 Å, where Se had 2 In at 2.62 Å and 1 Te at 2.84 Å (of which 1 In is now 3.94 Å away and 1 Te is now 3.79 Å away), and lies 2.1 Å off the site, and one Te atom has moved 1.2 Å towards the defect's site. At a charge of +1, it has 3 Se at 2.93 to 3.15 Å, 1 Te at 3.32 Å and 1 In at 3.48 Å, where Se had 2 In at 2.62 Å and 1 Te at 2.84 Å (of which 1 In is now 3.98 Å away and 1 Te is now 4.21 Å away), and lies 2.2 Å off the site, and one Te atom has moved 1.0 Å towards the defect's site. At a charge of +2, with one unpaired electron and 34% of the atoms' spin on one In, it has 3 Se at 2.78 to 2.83 Å and 2 Te at 3.37 Å, where Se had 2 In at 2.62 Å and 1 Te at 2.84 Å (of which 2 In are now 4.29 Å away and 1 Te is now 4.56 Å away), and lies 2.7 Å off the site, and one Te atom has moved 1.1 Å towards the defect's site. At a charge of +3, it has 3 Se at 2.78 to 3.24 Å, 1 In at 3.00 Å and 1 Te at 3.16 Å, where Se had 2 In at 2.62 Å and 1 Te at 2.84 Å (of which 1 In is now 4.68 Å away and 1 Te is now 4.93 Å away), and lies 2.1 Å off the site, and one In atom has moved 1.0 Å away from the defect's site.", "At a charge of 0, HSE06 leaves a force of 0.9 eV/Å, net of any in the perfect cell, on an atom, so that state might gain up to some tenths of an eV by relaxing. With self-interaction taken out, the study in r²SCAN traps an electron 0.75 eV from the conduction-band bottom, at a charge of 0. Methods can differ by half an eV or more on such a carrier, even on one structure.", "No charge more positive than +3 was calculated, though it may reach one, so a level may be missing. At a charge of 0, +1, +2 and +3 it has moved so far that it is really an interstitial beside a vacancy. Only the nearest neighbours are listed, so longer bonds may be left out.", "The charge +2 is stable by only 0.02 eV, which is within this method's error, so it may not be stable at all."]}, "run_times": {"this_property": ["Our DFT code, r²SCAN single point, 2 runs (7 atoms): 5 s (45 k-points) and 33 s (192 k-points) on 4 vCPUs (Intel Xeon Platinum 8488C).", "Our DFT code, r²SCAN single point with band energies, 5 runs (7 atoms): from 5 s (45 k-points, bands at 43 k-points) to 15 s (45 k-points, bands at 57 k-points) on 4 vCPUs, summing to 53 s.", "Our DFT code, HSE06 single point with band energies (7 atoms, 45 k-points, bands at 7 k-points): 72 s on 16 vCPUs (Intel Xeon).", "Our DFT code, r²SCAN DFPT Γ-point phonons, permittivity and Born charges with their ground state (7 atoms, 72 k-points, 6×6×6 k-mesh for the density and further k-points of its own for the field's response): 3.3 min on 4 vCPUs (Intel Xeon Platinum 8375C).", "pydefect, finite-size charge corrections, 38 runs: 2 to 5 s each on 4 vCPUs (AMD EPYC), summing to 96 s.", "Its runs, timed or not, include those on the perfect crystal, and the semilocal search for the defect's structures."]}}